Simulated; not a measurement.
{"formula": "Sc12ZrAl3", "space_group": "P4/mmm", "property": "a calculation that gave no result", "of": {"calculation": "magnetocrystalline anisotropy", "settings": {"functional": "r2SCAN", "self-consistent": false}}, "method": {"name": "magnetocrystalline anisotropy, for the crystal as relaxed in r²SCAN", "program": "dft"}, "notes": ["The remaining notes are on the crystal's structure and ground state.", "r²SCAN can give a metal moments that are too large, or that the real one lacks, and can choose the wrong order."], "structure": {"cell": {"a": 4.478, "c": 17.956}, "sites": [["Sc", "1a", 0, 0, 0], ["Sc", "1b", 0, 0, 0.5], ["Sc", "2g", 0, 0, 0.2574], ["Sc", "4i", 0, 0.5, 0.13], ["Sc", "4i", 0, 0.5, 0.3759], ["Zr", "1c", 0.5, 0.5, 0], ["Al", "1d", 0.5, 0.5, 0.5], ["Al", "2h", 0.5, 0.5, 0.255]], "relaxed_in": "r²SCAN", "starting_structure": "a calculated one from the Alexandria database"}, "ground_state": {"method": "r²SCAN", "program": "dft", "energy_above_hull_meV_per_atom": 52, "magnetic_order": "ferrimagnetic"}, "notes_on_the_results": {"notes": ["The anisotropy is not settled, since the spins' response to spin–orbit coupling could not be solved."]}, "run_times": {"this_calculation": ["r²SCAN single point with force-theorem magnetic anisotropy, stopped by an error (16 atoms, 144 k-points, spin-polarised): 75 s on 16 vCPUs (AMD EPYC)."]}}